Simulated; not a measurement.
{"formula": "Gd2SiO4Te", "space_group": "Pbcm", "property": "a calculation that gave no result", "of": {"calculation": "magnetocrystalline anisotropy", "settings": {"functional": "r2SCAN", "self-consistent": true}}, "method": {"name": "magnetocrystalline anisotropy, for the crystal as relaxed in r²SCAN", "program": "dft"}, "notes": ["The remaining notes are on the crystal's structure and ground state.", "The gap in r²SCAN is typically 20 to 30% too narrow, by our tests.", "With spin–orbit coupling a gap in r²SCAN is usually too narrow, so it needn't be nearer the real one than the gap without.", "r²SCAN can choose the wrong magnetic order, or give one to a crystal that really has none."], "caution": "The crystal's structure or ground state is in some doubt; see the notes after the results.", "structure": {"cell": {"a": 6.189, "b": 7.077, "c": 11.11}, "sites": [["Gd", "4c", 0.1109, 0.25, 0], ["Gd", "4d", 0.3889, 0.5345, 0.25], ["Si", "4c", 0.6127, 0.25, 0], ["O", "8e", 0.2296, 0.5736, 0.034], ["O", "8e", 0.4483, 0.2342, 0.6164], ["Te", "4d", 0.0943, 0.911, 0.25]], "relaxed_in": "r²SCAN", "starting_structure": "a measured one from the Crystallography Open Database"}, "ground_state": {"method": "r²SCAN", "program": "dft", "energy_above_hull_meV_per_atom": 0, "magnetic_order": "antiferromagnetic"}, "notes_on_the_results": {"notes": ["The anisotropy is not settled, since the spins' response to spin–orbit coupling comes out unstable. An unstable response may be the method's fault, or the calculated collinear order may be no minimum.", "The remaining notes are on the crystal's structure and ground state.", "The ground state's band edges weren't searched for again with spin–orbit coupling, so its gap with that may be too wide."]}, "run_times": {"this_calculation": ["r²SCAN single point with force-theorem magnetic anisotropy, stopped by an error, 3 runs (32 atoms, 24 k-points, spin-polarised): 1.8 to 3.9 min each on 16 vCPUs (AMD EPYC), summing to 9.0 min."]}}